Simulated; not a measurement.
{"formula": "Mg2(SeO3)F2", "space_group": "Pnma", "property": "point defect", "of": {"defect": "N on O's site", "site": ["O", "4c", 0.163, 0.25, 0.1027]}, "method": {"name": "HSE06 supercell at one k-point, with the atoms held where r²SCAN left them after a search in PBEsol, and corrected for its size", "program": "VASP 6.6.1, with our DFT code for the band gap and the permittivities, and pydefect 0.10.1 for the correction"}, "notes": ["Only the nearest neighbours are listed, so longer bonds may be left out.", "The remaining notes are on the crystal's structure and ground state.", "The gap in r²SCAN is typically 20 to 30% too narrow, by our tests."], "caution": "Some of these results are doubtful; see the notes after them.", "values": {"host_band_gap_eV": 6.81, "stable_charges": [1, 0, -1], "transition_levels": [{"charges": "+1/0", "above_valence_band_eV": 0.33, "below_conduction_band_eV": 6.48}, {"charges": "0/-1", "above_valence_band_eV": 3.04, "below_conduction_band_eV": 3.77}]}, "structure": {"cell": {"a": 7.156, "b": 10.107, "c": 5.193}, "sites": [["Mg", "8d", 0.0938, 0.0629, 0.2469], ["Se", "4c", 0.3193, 0.25, 0.8477], ["O", "4c", 0.163, 0.25, 0.1027], ["O", "8d", 0.0407, 0.621, 0.4273], ["F", "8d", 0.159, 0.5417, 0.9251]], "relaxed_in": "r²SCAN", "starting_structure": "a guess, made by putting other elements into another crystal's structure, and relaxing or resizing it with learned potentials"}, "ground_state": {"method": "r²SCAN", "program": "our DFT code", "energy_above_hull_meV_per_atom": 0, "magnetic_order": "none"}, "notes_on_the_results": {"notes": ["Charges from +1 to −1 were calculated, in a supercell of 128 atoms whose images lie 12.4 Å apart. There, at one mean-value k-point, away from Γ, VASP relaxed ten defect structures with PBEsol, and then, with r²SCAN, the best at each charge that the defect held. A relaxation stops, often at its first step in the second functional, once it is predicted to gain under 4 meV more in the first or 8 meV in the second, and that gain is counted. One that runs out of steps may have up to 50 meV left. The size correction (after Kumagai and Oba) uses a static permittivity of 5.6 to 7.3 by axis. Of two sites it is on the one that is lowest at a charge of −1, by 0.06 eV in PBEsol. Its other charges were started only there, and on another site its levels may differ.", "VASP then ran HSE06 on three of the defect's structures and on the perfect cell, with the atoms held. Those are the states that were stable in r²SCAN or might become so, and the hybrid hasn't tested any other charge. The valence-band top is the perfect cell's highest level, moved by r²SCAN's step from its k-point to the true top, and the gap of 6.8 eV is HSE06's by our DFT code.", "As the Fermi level rises through the gap, the defect's charge goes from +1 to 0, then −1. (+1/0) lies 0.33 eV above the valence-band top and 6.48 eV below the conduction-band bottom. (0/−1) lies 3.04 eV above the valence-band top and 3.77 eV below the conduction-band bottom.", "Counting from the valence-band top, the study from r²SCAN's energies, in the same gap, has (+1/0) at 0.45 eV; (0/−1) at 3.00 eV.", "At a charge of −1, it has 1 Se at 1.69 Å and 2 Mg at 2.05 Å, where O had 1 Se at 1.73 Å and 2 Mg at 2.09 Å. At a charge of 0, with one unpaired electron and 84% of the atoms' spin on one N, it has 1 Se at 1.76 Å and 2 Mg at 2.15 Å, where O had 1 Se at 1.73 Å and 2 Mg at 2.09 Å. At a charge of +1, it has 1 Se at 1.65 Å and 2 Mg at 2.21 Å, where O had 1 Se at 1.73 Å and 2 Mg at 2.09 Å.", "At a charge of +1, HSE06 leaves a force of 0.9 eV/Å, net of any in the perfect cell, on an atom, so that state might gain up to some tenths of an eV by relaxing.", "In the study in r²SCAN, the last hole at a charge of +1 is bound hardly more deeply, if at all, than one that traps itself in the perfect crystal, which gains 0.90 eV with its self-interaction avoided. So it may belong or pass to the host, and that charge may not be stable. HSE06 often makes so wide a gap too narrow, by a few tenths of an eV or, in the widest, by over 2 eV, so levels may lie further from one edge or both than is given, and one just inside the true gap may be missed."], "on_the_method": {"known_error": "Only two deep acceptors' levels were checked, which were 0.06 and 0.13 eV deeper than measured."}}, "run_times": {"this_property": ["Our DFT code, r²SCAN single point (32 atoms, 36 k-points): 8 s on 4 vCPUs (AMD EPYC).", "Our DFT code, HSE06 single point with band energies (32 atoms, 18 k-points, bands at 4 k-points): 2.4 min on 16 vCPUs (Intel Xeon).", "Our DFT code, r²SCAN single point with band energies (32 atoms, 64 k-points, bands at 4 k-points): 14 s on 16 vCPUs (Intel Xeon).", "Our DFT code, r²SCAN DFPT Γ-point phonons, permittivity and Born charges with their ground state (32 atoms, 36 k-points, further k-points of its own for the field's response): 78 s on 16 vCPUs (AMD EPYC).", "pydefect, finite-size charge corrections, 11 runs: 2 to 3 s each on 4 vCPUs (AMD EPYC), summing to 30 s.", "Its runs, timed or not, include those on the perfect crystal, and the semilocal search for the defect's structures."]}}